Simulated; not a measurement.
{"formula": "YScInGa", "space_group": "F-43m", "property": "orbital make-up of the electronic states", "method": {"name": "r²SCAN, with Löwdin's projections of the states", "program": "our DFT code", "known_error": "In our tests on 61 crystals, our DFT code and VASP agreed within 0.05 eV on a centre and 1 point on a share nine times in ten, but another choice of orbitals often changes a share by 10 to 60% of itself, and typically moves a centre by 0.1 eV, or by 0.3 for an early metal's d and 0.7 for a metal's p."}, "notes": ["Our DFT code projects the states on free atoms' orbitals, made orthogonal by Löwdin's method, and our own script averages over energy, so counts and shares are approximate.", "A shell's centre is the mean energy of the middle 80% of its filled states, over all its element's atoms, and its marks are the means around their 10% and 90% points. Its count includes its share of the bonds, so a formally empty shell has one too.", "Energies are from the Fermi level, and states are counted down to −17 eV. A shell may have gaps between its marks, so its centre is a mean and needn't be a level. Weight in a distant band can pull a mark far out, and the centre too.", "Densities of states are of both spins, and are converged to about 5%, except beside narrow peaks and in dips. Those at the Fermi level are averaged over about 0.1 eV, so beside a steep edge they take in its tail.", "The rest of the states lies in shells that aren't named, such as most elements' outer s, or in no orbital, as between the atoms. Most metals' empty p shells aren't projected on, so their neighbours' counts and shares take in part of that weight.", "The d shells of Y and Sc are wide enough to take in part of the neighbours' states, so their weight in the filled states and at the Fermi level can be too high.", "These states are calculated without spin–orbit coupling, which would split In 5p."], "structure": {"cell": {"a": 7.129}, "sites": [["Y", "4a", 0, 0, 0], ["Sc", "4b", 0.5, 0.5, 0.5], ["In", "4c", 0.25, 0.25, 0.25], ["Ga", "4d", 0.75, 0.75, 0.75]], "relaxed_in": "r²SCAN", "starting_structure": "a calculated one from the Alexandria database"}, "values": {"filled_shells": {"Y 4d": {"electrons_per_atom": 2.3, "centre_eV": -2.4, "lower_mark_eV": -6.2, "upper_mark_eV": -0.4}, "Sc 3d": {"electrons_per_atom": 1.8, "centre_eV": -1.6, "lower_mark_eV": -5.2, "upper_mark_eV": -0.2}, "In 5s": {"electrons_per_atom": 1.2, "centre_eV": -6.13, "lower_mark_eV": -7.8, "upper_mark_eV": -3.4}, "In 5p": {"electrons_per_atom": 2.3, "centre_eV": -2.47, "lower_mark_eV": -6.0, "upper_mark_eV": -0.8}, "Ga 4s": {"electrons_per_atom": 1.2, "centre_eV": -6.49, "lower_mark_eV": -8.0, "upper_mark_eV": -3.3}, "Ga 4p": {"electrons_per_atom": 2.3, "centre_eV": -2.46, "lower_mark_eV": -5.6, "upper_mark_eV": -0.9}}, "states_at_the_fermi_level_per_eV_per_atom": 0.48, "mean_states_per_eV_per_atom_in_ranges_from_the_fermi_level": {"−1.5 to 0 eV": 0.51, "−0.3 to 0 eV": 0.48, "0 to 0.3 eV": 0.45, "0 to 1.5 eV": 1.07}, "shares_at_the_fermi_level_percent": {"Sc 3d": 40, "Y 4d": 29, "In 5p": 10, "Ga 4p": 8, "Ga 4s": 4, "In 5s": 2, "the rest": 7}, "states_at_the_fermi_level_per_eV_per_atom_of_its_element": {"Y 4d": 0.56, "Sc 3d": 0.78, "In 5s": 0.04, "In 5p": 0.19, "Ga 4s": 0.071, "Ga 4p": 0.16}}, "ground_state": {"method": "r²SCAN", "program": "our DFT code", "energy_above_hull_meV_per_atom": 120, "magnetic_order": "none"}, "notes_on_the_results": {"notes": ["Within 1.5 eV of the Fermi level the density of states, per eV and atom and averaged over about 0.1 eV, is highest (1.78) at +0.70 eV. It stays above half of that from +0.43 to +1.23 eV. Within 1.5 eV of the Fermi level it is lowest (0.42) at −1.15 eV."]}, "run_times": {"this_property": ["Our DFT code, r²SCAN single point with density of states (4 atoms, 9×9×9 k-mesh, 16×16×16 k-mesh for the density of states): 24 s on 4 vCPUs (Intel Xeon)."]}}